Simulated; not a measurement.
{"formula": "KMnTiSe3", "space_group": "P-1", "property": "effective masses", "method": {"name": "r²SCAN without spin–orbit coupling or phonons, as the bare bands' conductivity masses, averaged over each edge's carriers at 300 K", "program": "The DFT code and BoltzTraP2 26.3.1", "known_error": "We have no test on magnets or on bands as narrow as its holes', whose masses depend strongly on the functional, and whose real carriers often hop as small polarons."}, "notes": ["A carrier's mass is the harmonic mean over directions.", "The distance to the next band is the least at one k-point, among the states within 0.1 eV of the edge.", "A density-of-states mass is that of one band with both spins which would hold as many carriers.", "The moments are held in their order, which a real crystal may have lost at 300 K. Another order, even of nearly the same energy, can halve or double a heavy mass.", "Values are capped at 50 mₑ. A heavier mass is only rough, and the interpolation's noise can make it far too light.", "Coordinates of k are in the reciprocal axes of the conventional cell.", "The remaining notes are on the crystal's structure and ground state.", "r²SCAN can choose the wrong magnetic order, or give one to a crystal that really has none."], "caution": "Some of these results are doubtful; see the notes after them.", "values": {"electron_mass_mₑ": 1.2, "electron_masses_by_direction_mₑ": {"along b": 0.41, "at 2° from the normal to the ab plane": 24, "at 2° from the normal to the bc plane": 46}, "electron_density_of_states_mass_mₑ": 2.3, "effective_density_of_conduction_states_at_300_K_per_cm3": 9e+19, "conduction_bottom_at": "zone-boundary point k = (0.5, 0, 0)", "distance_to_the_next_conduction_band_of_its_spin_eV": 0.15, "distance_to_the_conduction_bottom_of_the_other_spin_eV": 0.05, "hole_mass_mₑ": 5.4, "hole_masses_by_direction_mₑ": {"at 2° from c": 2.9, "at 14° from the normal to the ac plane": 5.0, "normal to the bc plane": "over 50"}, "hole_density_of_states_mass_mₑ": 5.8, "effective_density_of_valence_states_at_300_K_per_cm3": 3.5e+20, "valence_top_at": "near k = (0.41, 0.39, 0.3)", "distance_to_the_next_valence_band_of_its_spin_eV": 0.04, "distance_to_the_valence_top_of_the_other_spin_eV": 0.09}, "structure": {"cell": {"a": 7.673, "b": 7.751, "c": 10.958, "alpha": 69.47, "beta": 84.55, "gamma": 75.04}, "sites": [["K", "2i", 0.4957, 0.0029, 0.2527], ["K", "2i", 0.4969, 0.4994, 0.2488], ["Mn", "2i", 0.064, 0.355, 0.7439], ["Mn", "2i", 0.0697, 0.8533, 0.7613], ["Ti", "1a", 0, 0, 0], ["Ti", "1c", 0, 0.5, 0], ["Ti", "2i", 0.0031, 0.2452, 0.5101], ["Se", "2i", 0.1322, 0.3423, 0.2501], ["Se", "2i", 0.1411, 0.8436, 0.2487], ["Se", "2i", 0.234, 0.2147, 0.9495], ["Se", "2i", 0.2342, 0.921, 0.5513], ["Se", "2i", 0.2398, 0.4236, 0.543], ["Se", "2i", 0.2455, 0.7085, 0.9591]], "relaxed_in": "r²SCAN", "starting_structure": "a calculated one from the Alexandria database"}, "ground_state": {"method": "r²SCAN", "program": "dft", "energy_above_hull_meV_per_atom": 40, "magnetic_order": "ferrimagnetic"}, "notes_on_the_results": {"notes": ["Holes, whose edge lies at a point near k = (0.41, 0.39, 0.3): 2.92 mₑ at 2° from c, 4.97 at 14° from the normal to the ac plane and 100 normal to the bc plane, with a harmonic mean of 5.42. Their density-of-states mass, that of one band with both spins which would hold as many carriers as all their valleys do, is 5.77 mₑ. At the edge's own wavevector, the next band of its spin lies 0.18 eV lower. Among the states within 0.1 eV of the edge, that vertical distance falls to about 0.04 eV. The other spin's edge lies about 0.09 eV lower.", "HSE06 puts the valence top at Γ, so the holes' masses may differ from these.", "The gap of these bands, 0.35 eV, is well under HSE06's, 1.56, but HSE06 can overstate the gaps of such compounds, so either may be the nearer.", "The real crystal may be a metal, without these band edges.", "The remaining notes are on the crystal's structure and ground state.", "The crystal's relaxation began in space group Cmcm with 12 atoms in the primitive cell, and didn't keep that symmetry.", "Its opposed Mn and Ti moments are equal, as in an antiferromagnet, and it counts as ferrimagnetic only because no symmetry relates their sites.", "Against the structure on which the magnetic orders were first compared, the lowest one's relaxation shifts atoms by up to 0.12 Å.", "Without a U, the gap in r²SCAN of a compound with moments on an open d shell can be several times too narrow."]}, "run_times": {"this_property": ["r²SCAN single point with band energies, 6 runs (24 atoms, 75 k-points, spin-polarised): from 62 s (bands at 1 k-point) to 5.1 min (bands at 320 k-points) on 16 vCPUs, summing to 16 min.", "BoltzTraP2, band interpolation and Boltzmann transport (24 atoms, 10 bands, 587 irreducible k-points): 7 s on 4 vCPUs (Intel Xeon).", "Together these used 4.2 vCPU-hours."]}}